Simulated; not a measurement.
{"material": "amorphous SiO₂/largely crystalline HfO₂ with an oxide layer of 75% Sr and 25% Li", "family": "dipole layers between amorphous silica and largely crystalline hafnia", "design": {"dopant": "Sr", "codopant": "Li", "share": 25}, "added_cations_1e14_per_cm2": {"Li": 1.81, "Sr": 5.44}, "method": "Learned potentials made this structure. NEP89 quenched the two films, and PET-MAD relaxed them, and then, with every mass set to 25 u, melted the middle of the stack at 5000 K, held it at 3200 K for 4.5 ps, cooled it to 1400 K in 9 ps and then to 100 K, and relaxed it. r²SCAN at 500 eV (PAW, Γ point, dipole correction) then relaxed it for up to 12 steps, towards 0.12 eV/Å. Atoms tagged 0 stayed where the potentials put them, and those tagged 2 moved as one body. The undoped stacks' and crystalline oxides' values were calculated beforehand in the DFT code, with the same PAW files. A threshold shift is the vacuum step of a blank, which is the same stack with a layer of HfO₂, less this stack's.", "check_against_measurements": "This method missed its check: for six elements, differences between mean shifts were 0.32 V off, where 0.25 was allowed and predicting no change gives 0.44. That supports a large change's direction, and not its size. The other quantities are unchecked. No measured shift was compared for Li. Measured with Sr alone, in other stacks: the most negative of five caps of unknown dose (Kirsch et al., Applied Physics Letters, 2008), whose shifts were 0.25 to 0.6 V in size (Sivasubramani et al., VLSI Symposium 2007).", "limits": "There is no silicon channel, gate metal or fixed charge, and the layer was put at the interface by hand. The potentials have no explicit long-range electrostatics. PET-MAD's energies favour large dipoles more than r²SCAN's do, so it probably exaggerates differences between layers. The slab's free faces can set its gap. The melt's height is fixed by an assumed volume for each oxide, which the added thickness mostly repeats.", "note": "This is one small glass. Its step scatters from glass to glass by 0.6 to 1.2 V, depending on the layer, so only the mean of many is a prediction. A state's shares are as the DFT code divides it among the atoms, and another division would give other shares.", "zero_of_the_shifts": "The blank only adds HfO₂ to HfO₂, which should shift nothing, yet its vacuum step lies 0.26 ± 0.05 V from that of the stack with no layer, for an unknown cause. So the zero of these shifts is unsure by about that much, and those from the blank were mostly more negative than the measured ones.", "threshold_shift_of_all_cells_V": {"mean": -1.219, "standard_error": 0.075, "cells": 128, "mean_from_the_stack_with_no_layer": -0.954}, "r2SCAN": {"vacuum_step_hafnia_less_silica_eV": -0.73, "slab_gap_eV": 3.708, "highest_filled_state_shares": {"Si": 0.02, "O": 0.92, "Hf": 0.0, "Sr": 0.03, "Li": 0.01}, "lowest_empty_state_shares": {"Si": 0.02, "O": 0.54, "Hf": 0.27, "Sr": 0.17, "Li": 0.0}, "threshold_shift_V": -1.245, "largest_force_left_eV_per_angstrom": 0.114, "dopants": {"Li": {"effective_coordination_number": 3.51, "oxygen_bond_angstrom": 2.012, "share_of_its_oxygens_on_Si": 1.0, "share_of_its_oxygens_on_Hf": 0.0}, "Sr": {"effective_coordination_number": 5.43, "oxygen_bond_angstrom": 2.521, "share_of_its_oxygens_on_Si": 0.46, "share_of_its_oxygens_on_Hf": 0.58}}, "Si_O_Si_bridges": 45, "oxygens_on_one_Si": 7, "O_O_bonds": 0}, "structure_from_the_learned_potentials": {"cell_angstrom": [10.5, 10.5, 29.0], "elements": "Si Si O O O Si O Si Si O O Si O O Si O O O O O O Si O O Si Si Si Si O O O Si O O O O Si O Si O O O O O Si O O O Si O O Si O Si O O Si O O O Si O Si O O O O O Si O Si O O O O Hf O Hf O Hf O O Hf O Hf Hf O O Hf O O O Hf O Hf O Hf O O O Hf O Hf O Hf Hf O Hf O O O O O O O O O O O O Hf O O O O Hf Hf O O Hf O O O Hf Hf Hf O Hf O O Hf O O O Sr Sr O O Sr Sr O O Sr Li O O O Li Sr", "tags": "011011000100011110110110101111011001110111111100100100111010000011000100212111112222122221121212211111221112212111212121221212121222212221112211111111111111111", "positions_angstrom": [[5.265, 9.789, 6.36], [7.466, 5.848, 9.424], [1.252, 6.224, 14.027], [4.364, 3.748, 6.765], [8.58, 5.36, 10.534], [10.166, 6.704, 13.926], [2.082, 4.79, 7.416], [4.171, 7.804, 8.374], [0.012, 1.104, 7.087], [3.006, 9.996, 12.385], [4.382, 6.175, 8.093], [0.307, 8.926, 6.096], [2.952, 1.602, 7.57], [6.452, 1.037, 12.834], [0.197, 7.705, 11.009], [8.849, 1.606, 11.926], [6.526, 7.011, 12.917], [5.263, 8.869, 7.738], [10.455, 3.656, 11.365], [1.521, 8.604, 10.999], [6.665, 4.502, 8.886], [3.256, 8.538, 11.422], [1.804, 2.938, 9.308], [0.81, 10.486, 6.199], [10.277, 2.288, 12.182], [8.231, 9.89, 6.333], [2.766, 6.026, 13.388], [6.356, 7.844, 11.551], [3.739, 5.918, 14.625], [0.903, 1.16, 11.943], [0.596, 0.721, 8.585], [7.376, 2.222, 12.354], [9.995, 7.538, 12.503], [3.448, 6.298, 5.724], [4.139, 8.991, 5.434], [7.398, 9.048, 11.447], [2.46, 0.82, 11.666], [6.823, 2.86, 10.949], [2.056, 1.378, 8.903], [3.084, 7.179, 12.326], [9.587, 8.122, 9.893], [9.678, 7.635, 15.108], [6.435, 6.857, 10.176], [5.05, 3.611, 13.245], [10.115, 4.896, 10.409], [3.297, 2.113, 12.178], [1.498, 8.148, 5.305], [10.365, 4.466, 8.892], [9.148, 3.704, 14.417], [6.758, 9.815, 5.674], [2.825, 8.132, 7.515], [5.843, 3.445, 9.812], [8.307, 6.558, 8.185], [2.994, 7.885, 5.908], [3.595, 7.845, 9.876], [2.792, 0.6, 10.086], [3.962, 3.628, 12.115], [8.932, 0.849, 6.724], [2.762, 4.713, 12.37], [9.318, 9.075, 5.406], [3.603, 5.219, 6.985], [0.397, 2.699, 6.977], [4.455, 2.186, 7.372], [5.073, 0.924, 6.535], [4.514, 4.01, 10.606], [0.666, 6.123, 10.7], [5.297, 2.321, 8.771], [10.45, 8.149, 7.514], [1.056, 3.74, 8.085], [4.939, 8.759, 11.585], [9.045, 8.014, 8.344], [8.076, 9.159, 7.766], [2.123, 5.69, 23.636], [5.632, 9.808, 20.061], [9.119, 5.69, 23.632], [7.138, 0.772, 16.312], [9.067, 7.028, 19.406], [4.042, 5.773, 19.554], [8.838, 0.199, 15.574], [7.485, 0.666, 19.61], [9.112, 2.881, 23.692], [2.118, 0.44, 23.642], [0.37, 1.732, 23.27], [0.374, 0.478, 21.686], [9.115, 3.354, 18.269], [9.125, 9.569, 22.172], [9.124, 0.441, 23.643], [0.369, 3.204, 21.883], [3.871, 6.98, 23.268], [5.889, 2.494, 16.164], [5.632, 7.109, 19.922], [5.62, 8.13, 23.695], [7.337, 6.0, 19.41], [5.616, 0.44, 23.628], [2.207, 8.825, 18.337], [7.378, 0.473, 21.685], [2.122, 4.318, 22.164], [9.079, 4.556, 19.994], [3.963, 4.593, 17.916], [0.312, 4.627, 18.032], [5.645, 3.187, 18.069], [5.989, 10.144, 15.28], [9.116, 4.315, 22.166], [7.357, 5.726, 21.686], [0.197, 5.9, 19.56], [3.968, 0.776, 19.563], [9.12, 3.348, 15.969], [5.614, 4.32, 22.168], [2.123, 2.882, 23.692], [2.103, 1.72, 19.771], [2.121, 8.132, 23.694], [0.283, 2.096, 18.026], [2.089, 9.647, 20.07], [3.863, 2.088, 18.037], [7.375, 8.45, 21.883], [7.565, 1.989, 18.0], [5.616, 5.688, 23.646], [9.15, 9.884, 19.953], [3.859, 0.471, 21.68], [0.728, 10.028, 17.751], [5.622, 9.561, 22.165], [5.613, 2.88, 23.692], [1.056, 7.204, 18.261], [3.872, 8.446, 21.875], [3.736, 7.35, 18.216], [3.866, 1.731, 23.262], [2.134, 3.183, 18.224], [3.868, 3.194, 21.867], [5.614, 4.54, 19.966], [7.37, 6.979, 23.27], [0.374, 8.45, 21.873], [0.375, 5.727, 21.681], [7.363, 3.2, 21.873], [0.284, 0.692, 19.54], [0.374, 6.984, 23.264], [2.122, 9.568, 22.166], [3.875, 5.723, 21.684], [5.556, 8.511, 18.446], [7.782, 3.307, 13.56], [7.067, 9.982, 17.935], [7.366, 1.734, 23.264], [9.126, 8.13, 23.695], [5.711, 1.838, 19.677], [2.03, 3.194, 16.289], [4.608, 1.389, 14.385], [9.146, 8.48, 17.406], [10.346, 2.753, 13.755], [6.93, 7.251, 17.749], [7.899, 9.216, 13.763], [6.117, 5.318, 14.503], [3.934, 9.895, 18.025], [9.146, 1.921, 19.852], [2.11, 5.673, 16.388], [2.773, 5.976, 10.611], [2.17, 4.808, 19.932], [9.348, 5.268, 14.001], [7.341, 4.534, 17.99], [6.084, 10.322, 11.427], [0.443, 1.364, 15.776]]}, "structure_after_r2SCAN": {"cell_angstrom": [10.5, 10.5, 29.0], "elements": "Si Si O O O Si O Si Si O O Si O O Si O O O O O O Si O O Si Si Si Si O O O Si O O O O Si O Si O O O O O Si O O O Si O O Si O Si O O Si O O O Si O Si O O O O O Si O Si O O O O Hf O Hf O Hf O O Hf O Hf Hf O O Hf O O O Hf O Hf O Hf O O O Hf O Hf O Hf Hf O Hf O O O O O O O O O O O O Hf O O O O Hf Hf O O Hf O O O Hf Hf Hf O Hf O O Hf O O O Sr Sr O O Sr Sr O O Sr Li O O O Li Sr", "tags": "011011000100011110110110101111011001110111111100100100111010000011000100212111112222122221121212211111221112212111212121221212121222212221112211111111111111111", "positions_angstrom": [[5.265, 9.789, 6.36], [7.476, 5.841, 9.428], [1.368, 6.244, 14.037], [4.364, 3.748, 6.765], [8.598, 5.37, 10.534], [10.28, 6.699, 13.906], [2.082, 4.79, 7.416], [4.171, 7.804, 8.374], [0.012, 1.104, 7.087], [3.055, 9.988, 12.338], [4.382, 6.175, 8.093], [0.307, 8.926, 6.096], [2.952, 1.602, 7.57], [6.526, 1.061, 12.856], [0.24, 7.714, 10.978], [8.929, 1.614, 11.883], [6.612, 7.02, 12.905], [5.263, 8.869, 7.738], [10.505, 3.688, 11.353], [1.555, 8.622, 10.971], [6.665, 4.502, 8.886], [3.296, 8.546, 11.401], [1.806, 2.935, 9.302], [0.81, 10.486, 6.199], [10.357, 2.299, 12.135], [8.231, 9.89, 6.333], [2.861, 6.039, 13.361], [6.401, 7.845, 11.542], [3.89, 5.99, 14.557], [0.992, 1.189, 11.866], [0.596, 0.721, 8.585], [7.459, 2.224, 12.343], [10.074, 7.514, 12.48], [3.448, 6.298, 5.724], [4.139, 8.991, 5.434], [7.439, 9.048, 11.414], [2.549, 0.832, 11.637], [6.879, 2.853, 10.937], [2.056, 1.378, 8.903], [3.105, 7.167, 12.263], [9.605, 8.123, 9.885], [9.774, 7.651, 15.058], [6.448, 6.849, 10.175], [5.131, 3.62, 13.257], [10.137, 4.919, 10.401], [3.395, 2.097, 12.194], [1.498, 8.148, 5.305], [10.365, 4.466, 8.892], [9.294, 3.691, 14.377], [6.758, 9.815, 5.674], [2.825, 8.132, 7.515], [5.876, 3.427, 9.814], [8.307, 6.558, 8.185], [2.994, 7.885, 5.908], [3.619, 7.875, 9.865], [2.86, 0.623, 10.056], [4.035, 3.62, 12.135], [8.932, 0.849, 6.724], [2.828, 4.698, 12.388], [9.318, 9.075, 5.406], [3.603, 5.219, 6.985], [0.397, 2.699, 6.977], [4.455, 2.186, 7.372], [5.073, 0.924, 6.535], [4.561, 3.999, 10.621], [0.706, 6.136, 10.655], [5.297, 2.321, 8.771], [10.45, 8.149, 7.514], [1.056, 3.74, 8.085], [4.979, 8.736, 11.592], [9.045, 8.014, 8.344], [8.076, 9.159, 7.766], [2.434, 5.6, 23.503], [5.931, 9.722, 19.93], [9.429, 5.6, 23.5], [7.354, 0.755, 16.21], [9.375, 6.938, 19.289], [4.339, 5.708, 19.421], [9.021, 0.212, 15.405], [7.784, 0.585, 19.488], [9.422, 2.79, 23.559], [2.428, 0.349, 23.509], [0.68, 1.641, 23.137], [0.684, 0.388, 21.554], [9.401, 3.288, 18.156], [9.436, 9.479, 22.04], [9.434, 0.351, 23.511], [0.68, 3.114, 21.751], [4.181, 6.89, 23.135], [6.178, 2.526, 16.072], [5.933, 7.036, 19.795], [5.931, 8.039, 23.562], [7.638, 5.937, 19.298], [5.927, 0.349, 23.496], [2.505, 8.776, 18.167], [7.689, 0.382, 21.553], [2.432, 4.227, 22.032], [9.399, 4.476, 19.871], [4.27, 4.539, 17.784], [0.616, 4.553, 17.893], [5.951, 3.14, 18.008], [6.123, 10.14, 15.268], [9.427, 4.225, 22.034], [7.667, 5.636, 21.553], [0.506, 5.814, 19.435], [4.286, 0.687, 19.446], [9.346, 3.31, 15.921], [5.924, 4.229, 22.036], [2.434, 2.792, 23.56], [2.407, 1.622, 19.641], [2.431, 8.042, 23.561], [0.58, 2.029, 17.91], [2.388, 9.534, 19.922], [4.185, 2.022, 17.942], [7.686, 8.36, 21.75], [7.844, 1.928, 17.901], [5.926, 5.597, 23.514], [9.461, 9.794, 19.811], [4.169, 0.38, 21.548], [1.024, 9.975, 17.598], [5.932, 9.471, 22.032], [5.924, 2.79, 23.56], [1.367, 7.137, 18.164], [4.182, 8.356, 21.743], [4.035, 7.282, 18.087], [4.176, 1.64, 23.129], [2.434, 3.072, 18.111], [4.178, 3.104, 21.735], [5.906, 4.466, 19.837], [7.68, 6.889, 23.137], [0.684, 8.36, 21.74], [0.686, 5.637, 21.548], [7.674, 3.11, 21.741], [0.582, 0.608, 19.416], [0.684, 6.893, 23.131], [2.433, 9.478, 22.034], [4.186, 5.633, 21.552], [5.847, 8.434, 18.309], [7.913, 3.32, 13.529], [7.365, 9.916, 17.811], [7.677, 1.643, 23.131], [9.436, 8.04, 23.563], [6.019, 1.759, 19.586], [2.375, 3.049, 16.159], [4.683, 1.472, 14.514], [9.422, 8.432, 17.352], [10.482, 2.747, 13.702], [7.222, 7.176, 17.622], [7.996, 9.158, 13.729], [6.239, 5.306, 14.496], [4.238, 9.836, 17.889], [9.45, 1.833, 19.729], [2.369, 5.578, 16.339], [2.804, 5.98, 10.603], [2.478, 4.706, 19.792], [9.477, 5.26, 13.981], [7.642, 4.477, 17.895], [6.126, 10.323, 11.491], [0.652, 1.298, 15.679]]}, "run_times": ["melt and quench of 2 cells with the learned potential PET-MAD, 64 runs (159 atoms): 2,457 to 6,247 s each on 4 vCPUs (AMD EPYC, Intel Xeon).", "r²SCAN relaxation, 128 runs (159 atoms): 148 to 805 s each on 16 vCPUs (AMD EPYC, Intel Xeon).", "HSE06 single point, 4 runs (159 atoms): 485 to 818 s each on 16 vCPUs (AMD EPYC, Intel Xeon)."]}